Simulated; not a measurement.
{"formula": "K3P11", "space_group": "Pbcn", "property": "band gap under pressure", "method": {"name": "r²SCAN+rVV10, from cells of slightly less and more volume with the shape and atoms relaxed, at 0 K", "program": "dft", "known_error": "In our tests of r²SCAN on nine mostly stiff crystals without moments, the gap's dE/d ln V was on average 1.0 eV from the measured one and its dE/dP 7 meV per GPa, though a soft crystal's error per GPa can be many times that."}, "notes": ["The remaining notes are on the crystal's structure and ground state.", "The gap in r²SCAN+rVV10 is typically 20 to 30% too narrow, by our tests."], "values": {"gap_slope_with_pressure_meV_per_GPa": -130, "gap_slope_with_log_volume_eV": 1.97, "least_direct_gap_slope_with_log_volume_eV": 1.73, "hydrostatic_bulk_modulus_GPa": 15.1}, "structure": {"cell": {"a": 10.408, "b": 13.93, "c": 10.249}, "sites": [["K", "4c", 0, 0.2047, 0.25], ["K", "8d", 0.2298, 0.4877, 0.0791], ["P", "4c", 0, 0.9705, 0.25], ["P", "8d", 0.0174, 0.3491, 0.5004], ["P", "8d", 0.0802, 0.1326, 0.8865], ["P", "8d", 0.0822, 0.3783, 0.8187], ["P", "8d", 0.0965, 0.2132, 0.5627], ["P", "8d", 0.1825, 0.2409, 0.7606]], "relaxed_in": "r²SCAN+rVV10", "starting_structure": "a calculated one from the Materials Project"}, "ground_state": {"method": "r²SCAN+rVV10", "program": "dft", "energy_above_hull_meV_per_atom": 0, "band_gap_eV": 1.99, "magnetic_order": "none"}, "notes_on_the_results": {"notes": ["With 2% less and more volume (steps of 0.02 in ln V), and the shape and atoms relaxed, the pressure changes by +0.32 and −0.28 GPa, which is a bulk modulus of 15.1 GPa. Each 1% of volume changes a by 0.39%, b by −0.02% and c by 0.63%.", "The r²SCAN+rVV10 gap changes by −41 meV when squeezed and by +38 meV when stretched, so dE/d ln V is 1.97 eV and dE/dP is −130.1 meV per GPa.", "The least direct gap changes by −35 meV when squeezed and by +34 meV when stretched, so its dE/d ln V is 1.73 eV and its dE/dP is −114.3 meV per GPa."]}, "run_times": {"this_property": ["r²SCAN+rVV10 relaxation in a fixed cell, 6 runs (56 atoms, 36 k-points): from 51 s (5 steps) to 2.3 min (6 steps) on 16 vCPUs, summing to 9.1 min.", "r²SCAN+rVV10 single point with band energies, 3 runs (56 atoms, 8 k-points, bands at 65 k-points): 59 s to 1.8 min each on 16 vCPUs (Intel Xeon), summing to 4.3 min.", "Together these used 3.6 vCPU-hours."]}}